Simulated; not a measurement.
{"formula": "PtSc6S4", "space_group": "Cmcm", "property": "orbital make-up of the electronic states", "method": {"name": "r²SCAN, with Löwdin's projections of the states", "program": "our DFT code", "known_error": "In our tests on 61 crystals, our DFT code and VASP agreed within 0.05 eV on a centre and 1 point on a share nine times in ten, but another choice of orbitals often changes a share by 10 to 60% of itself, and typically moves a centre by 0.1 eV, or by 0.3 for an early metal's d and 0.7 for a metal's p."}, "notes": ["Our DFT code projects the states on free atoms' orbitals, made orthogonal by Löwdin's method, and our own script averages over energy, so counts and shares are approximate.", "A shell's centre is the mean energy of the middle 80% of its filled states, over all its element's atoms, and its marks are the means around their 10% and 90% points. Its count includes its share of the bonds, so a formally empty shell has one too.", "Energies are from the Fermi level, and states are counted down to −12 eV, or −17 for Sc 3d and S 3p. A shell may have gaps between its marks, so its centre is a mean and needn't be a level. Weight in a distant band can pull a mark far out, and the centre too.", "Densities of states are of both spins, and are converged to about 5%, except beside narrow peaks and in dips. Those at the Fermi level are averaged over about 0.1 eV, so beside a steep edge they take in its tail.", "The rest of the states lies in shells that aren't named, such as most elements' outer s, or in no orbital, as between the atoms. Most metals' empty p shells aren't projected on, so their neighbours' counts and shares take in part of that weight.", "The d shell of Sc is wide enough to take in part of the neighbours' states, so its weight in the filled states and at the Fermi level can be too high.", "These states are calculated without spin–orbit coupling, which would split Pt 5d."], "values": {"filled_shells": {"Pt 5d": {"electrons_per_atom": 8.9, "centre_eV": -3.66, "lower_mark_eV": -4.2, "upper_mark_eV": -3.2}, "Sc 3d": {"electrons_per_atom": 1.9, "centre_eV": -2.92, "lower_mark_eV": -8.2, "upper_mark_eV": -0.3}, "S 3p": {"electrons_per_atom": 4.8, "centre_eV": -5.54, "lower_mark_eV": -6.9, "upper_mark_eV": -4.3}}, "states_at_the_fermi_level_per_eV_per_atom": 0.45, "mean_states_per_eV_per_atom_in_ranges_from_the_fermi_level": {"−1.5 to 0 eV": 0.48, "−0.3 to 0 eV": 0.47, "0 to 0.3 eV": 0.57, "0 to 1.5 eV": 0.84}, "shares_at_the_fermi_level_percent": {"Sc 3d": 79, "S 3p": 5, "Pt 5d": 3, "the rest": 13}, "states_at_the_fermi_level_per_eV_per_atom_of_its_element": {"Pt 5d": 0.16, "Sc 3d": 0.65, "S 3p": 0.058}}, "structure": {"cell": {"a": 3.62, "b": 12.103, "c": 18.775}, "sites": [["Pt", "4c", 0, 0.1668, 0.25], ["Sc", "4a", 0, 0, 0], ["Sc", "4c", 0, 0.8317, 0.25], ["Sc", "8f", 0, 0.273, 0.0902], ["Sc", "8f", 0, 0.4438, 0.6659], ["S", "8f", 0, 0.086, 0.6241], ["S", "8f", 0, 0.3594, 0.5394]], "relaxed_in": "r²SCAN", "starting_structure": "a calculated one from the Alexandria database"}, "ground_state": {"method": "r²SCAN", "program": "our DFT code", "energy_above_hull_meV_per_atom": 8, "magnetic_order": "none"}, "notes_on_the_results": {"notes": ["Within 1.5 eV of the Fermi level the density of states, per eV and atom and averaged over about 0.1 eV, is highest (1.15) at +1.05 eV. Within 1.5 eV of the Fermi level it is lowest (0.11) at the lower end of that range."]}, "run_times": {"this_property": ["Our DFT code, r²SCAN single point with density of states (22 atoms, 300 k-points, 1,444-point k-mesh for the density of states): 1.9 min on 16 vCPUs (AMD EPYC)."]}}